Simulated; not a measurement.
{"formula": "BaCoNiP2", "space_group": "I-4m2", "property": "altermagnetism and spin splitting", "method": {"name": "r²SCAN", "program": "dft", "known_error": "Its classing of a given order agreed with a second analysis for all 137 antiferromagnets in our tests, so it is as sure as the calculated order and structure."}, "notes": ["In the calculated order, spins are opposed in all of the Co–Co pairs at 3.83 Å and in none at 5.42 Å. The real crystal's pattern can be another.", "The remaining notes are on the crystal's structure and ground state.", "r²SCAN puts the magnetic metals Cr, Fe and Co too low in energy beside many of their compounds, so one that has been made can seem unstable, most of all where that element is among its competing phases.", "r²SCAN can give a metal moments that are too large, or that the real one lacks, and can choose the wrong order."], "caution": "The crystal's structure or ground state is in some doubt; see the notes after the results.", "values": {"is_altermagnet": false, "largest_spin_moment_within_a_sphere_μB": 1.27}, "structure": {"cell": {"a": 3.83, "c": 12.362}, "sites": [["Ba", "2a", 0, 0, 0], ["Co", "2c", 0, 0.5, 0.25], ["Ni", "2d", 0, 0.5, 0.75], ["P", "4e", 0, 0, 0.3426]], "relaxed_in": "r²SCAN", "starting_structure": "a calculated one from the Alexandria database"}, "ground_state": {"method": "r²SCAN", "program": "dft", "energy_above_hull_meV_per_atom": 8, "magnetic_order": "antiferromagnetic", "kind_of_order_is_decided_in_this_method": false}, "notes_on_the_results": {"notes": ["It isn't an altermagnet, since a translation takes one spin's atoms to the other's, which makes the two spins' bands the same at every k-point. None of the orders that were searched is one.", "The remaining notes are on the crystal's structure and ground state.", "The magnetic order is undecided, since the lowest states are too close to rank with confidence."]}}